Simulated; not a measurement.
{"formula": "TaN", "space_group": "P-62m", "property": "phonon spectrum", "method": {"name": "harmonic phonons by finite displacements in r²SCAN", "program": "The DFT code for the forces and phonopy 4.13 for the interpolation, with our own scripts for the force constants and sums", "known_error": "In our tests on crystals that r²SCAN makes metals without moments, the entropy at 298 K was typically 2% from the measured one and at worst 13% too low (13 crystals), the highest optical frequency at Γ, without any longitudinal shift, typically 4% and at worst 14% (14), and the zone's boundary wasn't tested."}, "notes": ["The force constants are from frozen waves at 6 distinct wavevectors, on a superlattice that is at least 10 Å across.", "The electrons are smeared by 0.15 eV, which weakens any anomaly that comes from the Fermi surface.", "The sums over the modes are given whether or not the crystal survives to each temperature, and leave out anharmonicity, thermal expansion and the electrons' part.", "The k-points can move a metal's low modes far: in our tests a denser mesh raised one by half in one metal, and made a large imaginary one real in another.", "An instability that the Fermi surface causes between the calculated wavevectors could be missed, as could a weak one to a uniform strain.", "The Debye temperature is that of a Debye spectrum with the same mean frequency, and can lie far from the usual one, which rests on the sound waves.", "The dispersion's lines are in the reciprocal axes of the conventional cell, and run from Γ up to the wave that doubles the primitive cell. A point with * is interpolated, which is least sure for the lowest branches, and can make a real mode imaginary.", "The values leave out spin–orbit coupling."], "structure": {"cell": {"a": 5.2, "c": 2.91}, "sites": [["Ta", "1a", 0, 0, 0], ["Ta", "2d", "1/3", "2/3", 0.5], ["N", "3f", 0.3925, 0, 0]], "relaxed_in": "r²SCAN", "starting_structure": "a measured one from the Crystallography Open Database"}, "values": {"has_imaginary_modes": false, "highest_frequency_cm-1": 712, "optical_frequencies_at_gamma_cm-1": [150, 187, 190, 190, 229, 229, 574, 574, 591, 592, 592, 622, 657, 657, 697], "frequencies_at_zone_boundary_cm-1": {"M": [106, 121, 125, 134, 141, 160, 182, 189, 239, 569, 576, 578, 581, 593, 639, 668, 680, 708], "A": [158, 158, 164, 183, 183, 196, 196, 225, 260, 565, 565, 586, 586, 637, 676, 685, 693, 693], "L": [158, 158, 169, 180, 184, 188, 193, 238, 256, 566, 571, 594, 615, 616, 636, 666, 689, 712]}, "dispersion_cm-1": {"(ζ, 0, 0)": {"ζ = 0": [0, 0, 0, 150, 187, 190, 190, 229, 229, 574, 574, 591, 592, 592, 622, 657, 657, 697], "ζ = 1/8*": [32, 36, 57, 148, 182, 184, 185, 228, 231, 574, 575, 588, 590, 590, 629, 654, 662, 700], "ζ = 1/4*": [63, 70, 108, 144, 163, 171, 176, 222, 235, 575, 575, 580, 587, 590, 643, 647, 673, 704], "ζ = 3/8*": [90, 99, 137, 143, 147, 158, 165, 208, 238, 572, 575, 577, 583, 592, 641, 660, 680, 707], "ζ = 1/2": [106, 121, 125, 134, 141, 160, 182, 189, 239, 569, 576, 578, 581, 593, 639, 668, 680, 708]}, "(ζ, ζ, 0)": {"ζ = 0": [0, 0, 0, 150, 187, 190, 190, 229, 229, 574, 574, 591, 592, 592, 622, 657, 657, 697], "ζ = 1/6*": [71, 79, 123, 143, 158, 164, 172, 224, 231, 575, 576, 581, 586, 587, 641, 651, 678, 705], "ζ = 1/4*": [99, 112, 131, 137, 140, 157, 173, 216, 226, 576, 577, 577, 582, 592, 625, 673, 688, 703], "ζ = 1/3*": [119, 121, 121, 129, 140, 140, 203, 203, 219, 575, 578, 578, 579, 606, 606, 686, 695, 695], "ζ = 1/2": [106, 121, 125, 134, 141, 160, 182, 189, 239, 569, 576, 578, 581, 593, 639, 668, 680, 708]}, "(0, 0, ζ)": {"ζ = 0": [0, 0, 0, 150, 187, 190, 190, 229, 229, 574, 574, 591, 592, 592, 622, 657, 657, 697], "ζ = 1/8*": [54, 54, 99, 164, 189, 189, 193, 224, 224, 572, 572, 593, 593, 606, 636, 661, 661, 691], "ζ = 1/4": [103, 103, 151, 187, 187, 207, 207, 213, 213, 569, 569, 592, 592, 630, 662, 673, 673, 681], "ζ = 3/8*": [141, 141, 163, 185, 185, 201, 201, 220, 246, 566, 566, 589, 589, 640, 676, 678, 687, 687], "ζ = 1/2": [158, 158, 164, 183, 183, 196, 196, 225, 260, 565, 565, 586, 586, 637, 676, 685, 693, 693]}}, "density_of_states": {"bin_width_cm-1": 40, "percent_of_modes": [0, 1, 3, 14, 19, 11, 2, 0, 0, 0, 0, 0, 0, 0, 22, 8, 9, 11]}, "mean_frequency_cm-1": 400, "mean_frequency_by_element_cm-1": {"Ta": 185, "N": 615}, "debye_temperature_of_the_mean_frequency_K": 767, "widest_gap_cm-1": 305, "branch_groups": [{"branches": 9, "range_cm-1": [0, 260], "kinetic_energy_percent": {"Ta": 98}}, {"branches": 9, "range_cm-1": [565, 712], "kinetic_energy_percent": {"N": 98}}], "zero_point_energy_meV_per_atom": 74.4, "vibrational_free_energy_meV_per_atom": {"50 K": 74, "100 K": 73, "200 K": 65, "298 K": 49, "600 K": -31, "1000 K": -192}, "vibrational_entropy_J_per_K_mol_atoms": {"50 K": 0.8, "100 K": 4.3, "200 K": 11.7, "298 K": 18.0, "600 K": 32.4, "1000 K": 44.4}, "isochoric_heat_capacity_J_per_K_mol_atoms": {"50 K": 2.5, "100 K": 7.7, "200 K": 13.8, "298 K": 17.9, "600 K": 22.7, "1000 K": 24.1}, "isochoric_specific_heat_at_298_K_J_per_g_K": 0.183, "mean_on_site_force_constant_N_per_m": {"Ta": 429, "N": 318}, "rms_displacement_along_one_axis_at_298_K_Å": {"Ta": 0.042, "N": 0.054}, "rms_displacement_along_one_axis_at_0_K_Å": {"Ta": 0.024, "N": 0.046}, "rms_displacement_by_axis_at_298_K_Å": {"Ta": {"c": 0.04, "perpendicular to c": 0.043}, "N": {"c": 0.054, "perpendicular to c": 0.054}}}, "measured": ["Measured: heat capacity 41 J/(mol K) (ε, hexagonal).", "Measured: heat capacity 41 J/(mol K), or 20.5 J/(K·mol of atoms) (ε, hexagonal).", "Measured on TaN (phase not stated): standard entropy 41.8 J/(mol K), or 20.9 J/(K·mol of atoms) (single crystal, 298 K).", "Measured on TaN (phase not stated): standard entropy 41.8 J/(mol K) (single crystal, 298 K).", "Measured on TaN (phase not stated): standard entropy 42.7 J/(mol K) (298 K)."], "ground_state": {"method": "r²SCAN", "program": "dft", "energy_above_hull_meV_per_atom": 0, "magnetic_order": "none"}, "notes_on_the_results": {"notes": ["The zone's boundary is listed only where a wave doubles the cell. The softest mode there has 94% of its kinetic energy on Ta, and moves the atoms mostly perpendicular to c."]}, "run_times": {"this_property": ["r²SCAN single point (6 atoms, 2,000 k-points): 8 s on 4 vCPUs (AMD EPYC).", "r²SCAN single point, 26 runs: from 18 s (6 atoms, 2,000 k-points) to 1.7 min (24 atoms, 500 k-points) on 16 vCPUs, summing to 21 min.", "phonopy, phonon spectrum and thermal properties from given force constants (6 atoms): 2 s on 4 vCPUs (Intel Xeon).", "phonopy, phonon density of states from given force constants (6 atoms): 2 s on 4 vCPUs (Intel Xeon).", "phonopy, phonon dispersion from given force constants (6 atoms): 3 s on 4 vCPUs (Intel Xeon).", "Together these used 5.6 vCPU-hours."]}}